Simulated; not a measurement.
{"formula": "Hf4SiTe5", "space_group": "C2/m", "property": "plasma frequency and Fermi velocity", "method": {"name": "r²SCAN+rVV10", "program": "The DFT code and BoltzTraP2 26.3.1", "known_error": "In our tests on 28 metals, its plasma frequencies missed the measured ones by 13% in the median and were mostly too high, most of all in the magnets Fe and FeSn, at 1.7 and 2.6 times the measured."}, "notes": ["BoltzTraP2 interpolated the bands from 1796 irreducible k-points. The sums over the Fermi surface are at 300 K, without spin–orbit coupling. The plasma frequency is Drude's, unscreened. All electrons are taken to have one mean free path λ, which isn't calculated. Correlations that make electrons heavier are left out."], "values": {"plasma_frequency_eV": 2.78, "rms_fermi_velocity_1e5_m_per_s": 4.4, "resistivity_times_mean_free_path_1e-16_ohm_m2": 30.6, "lowest_plasma_frequency_eV": 1.67, "highest_plasma_frequency_eV": 3.7, "resistivity_times_mean_free_path_along_best_axis_1e-16_ohm_m2": 19.1, "resistivity_times_mean_free_path_along_worst_axis_1e-16_ohm_m2": 77.5}, "structure": {"cell": {"a": 17.376, "b": 3.884, "c": 8.018, "beta": 102.21}, "sites": [["Hf", "4i", 0.1537, 0, 0.0738], ["Hf", "4i", 0.5003, 0, 0.2243], ["Si", "2a", 0, 0, 0], ["Te", "2c", 0, 0, 0.5], ["Te", "4i", 0.3295, 0, 0.1838], ["Te", "4i", 0.3332, 0, 0.6612]], "relaxed_in": "r²SCAN+rVV10", "starting_structure": "a calculated one from the Alexandria database"}, "ground_state": {"method": "r²SCAN+rVV10", "program": "dft", "energy_above_hull_meV_per_atom": 74, "magnetic_order": "none"}, "notes_on_the_results": {"notes": ["The plasma frequency is 3.70 eV along b, 2.58 at 4° from a and 1.67 at 4° from the normal to the ab plane, with a root mean square of 2.78. On their own k-mesh, these sums have 0.40 states per eV and atom at the Fermi level.", "The resistivity times λ is 19.1 × 10⁻¹⁶ Ω m² along b, 30.4 at 2° from a and 77.5 at 2° from the normal to the ab plane, with a harmonic mean of 30.6."]}, "run_times": {"this_property": ["r²SCAN+rVV10 single point with band energies, 8 runs (10 atoms, 200 k-points): from 23 s (bands at 82 k-points) to 67 s (bands at 320 k-points) on 16 vCPUs, summing to 5.9 min.", "BoltzTraP2, band interpolation and Boltzmann transport, 4 runs (10 atoms, 6 bands): from 4 s (82 irreducible k-points) to 24 s (1,796 irreducible k-points) on 4 vCPUs (AMD EPYC), summing to 39 s.", "Together these used 97 vCPU-minutes."]}}